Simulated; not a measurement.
{"series": "Core levels of the products of the adsorption of the hydrogen halides on bare GaAs(110)", "what_changes": "the halogen", "about": "These values are gathered from the members' own records, and the series may have further members that aren't given here. A pair of members is compared in the methods that have both. The methods disagree on it if two put it in opposite orders, each by more than any stated margin, and it's otherwise too close to tell if one is within that margin. Signs are counted likewise. A percentage is null where the mean size is within the margin. Agreement between methods doesn't show that they're right.", "quantities": [{"quantity": "shift of the named atom's line from the free molecule's, in eV", "methods_and_checks": ["Plane-wave PAW DFT in VASP 6.6.1, as the difference of total energies with and without a core hole, corrected on a surface for the hole's periodic images. Each functional takes the same structure, which r²SCAN+rVV10 in our DFT code relaxed, mostly from a learned potential's proposal. Each element's binding energies are tied to one measured line, so the functionals' agreement on their size shows little, and it's their changes between members that test them. The runs have a frozen core, and on our test molecules r²SCAN's 2p shifts of Al, Si, P and S were on average 6 to 7% larger than all-electron PySCF's, by up to 0.6 eV, and some metals' were off by as large a share or more. A small shift whose initial- and final-state parts nearly cancel can be off by a larger one. A member with unlike atoms of an element gives the sort that its note names. Unless the quantity names an element, that atom can be of another element from one member to the next, as the one that binds comes first. Outside metals each face has its own zero, its vacuum level, so a change of binding energy between faces includes that of their potentials, and spectra wouldn't show it as it stands. Members can differ in their site and coverage, and their own records have the known errors."], "members": [{"member": "HCl", "note": "2p3/2 of Cl, bonded to Ga of the surface; counted from free HCl's Cl bonded to H; its sort is unchecked against measurements", "r²SCAN": -4.75, "HSE06": -4.8, "PBEsol": -4.7}, {"member": "HBr", "note": "3d5/2 of Br, bonded to Ga of the surface; counted from free HBr's Br bonded to H; its sort is unchecked against measurements", "r²SCAN": -4.34, "HSE06": -4.38, "PBEsol": -4.27}], "agreement": {"margin": 0.1, "all methods": {"on_each_member's_sign": {"agree": 2, "disagree": 0}, "on_each_pair's_order": {"agree": 1, "disagree": 0}}, "HSE06 against r²SCAN": {"on_each_member's_sign": {"agree": 2, "disagree": 0}, "on_each_pair's_order": {"agree": 1, "disagree": 0}, "mean_difference": -0.045, "mean_absolute_difference_as_percent_of_the_mean_size": 1.0, "mean_absolute_difference_in_changes_between_members_as_percent_of_their_mean_size": 2.4}, "PBEsol against r²SCAN": {"on_each_member's_sign": {"agree": 2, "disagree": 0}, "on_each_pair's_order": {"agree": 1, "disagree": 0}, "mean_difference": 0.06, "mean_absolute_difference_as_percent_of_the_mean_size": 1.3, "mean_absolute_difference_in_changes_between_members_as_percent_of_their_mean_size": 4.9}}}, {"quantity": "shift from the substrate's own line, of a surface atom that the species has changed, in eV", "methods_and_checks": ["Plane-wave PAW DFT in VASP 6.6.1, as the difference of total energies with and without a core hole, corrected on a surface for the hole's periodic images. Each functional takes the same structure, which r²SCAN+rVV10 in our DFT code relaxed, mostly from a learned potential's proposal. Each element's binding energies are tied to one measured line, so the functionals' agreement on their size shows little, and it's their changes between members that test them. The runs have a frozen core, and on our test molecules r²SCAN's 2p shifts of Al, Si, P and S were on average 6 to 7% larger than all-electron PySCF's, by up to 0.6 eV, and some metals' were off by as large a share or more. A small shift whose initial- and final-state parts nearly cancel can be off by a larger one. A member with unlike atoms of an element gives the sort that its note names. Unless the quantity names an element, that atom can be of another element from one member to the next, as the one that binds comes first. Outside metals each face has its own zero, its vacuum level, so a change of binding energy between faces includes that of their potentials, and spectra wouldn't show it as it stands. Members can differ in their site and coverage, and their own records have the known errors."], "members": [{"member": "HCl", "note": "2p3/2 of surface Ga bonded to 3 As, and to Cl of the species; its sort is unchecked against measurements", "r²SCAN": -0.26, "HSE06": -0.26, "PBEsol": -0.23}, {"member": "HBr", "note": "2p3/2 of surface Ga bonded to 3 As, and to Br of the species; its sort is unchecked against measurements", "r²SCAN": -0.25, "HSE06": -0.24, "PBEsol": -0.21}], "agreement": {"margin": 0.1, "all methods": {"on_each_member's_sign": {"agree": 2, "disagree": 0}, "on_each_pair's_order": {"agree": 0, "disagree": 0, "too_close_to_tell": 1}}, "HSE06 against r²SCAN": {"on_each_member's_sign": {"agree": 2, "disagree": 0}, "on_each_pair's_order": {"agree": 0, "disagree": 0, "too_close_to_tell": 1}, "mean_difference": 0.005, "mean_absolute_difference_as_percent_of_the_mean_size": 2.0, "mean_absolute_difference_in_changes_between_members_as_percent_of_their_mean_size": null}, "PBEsol against r²SCAN": {"on_each_member's_sign": {"agree": 2, "disagree": 0}, "on_each_pair's_order": {"agree": 0, "disagree": 0, "too_close_to_tell": 1}, "mean_difference": 0.035, "mean_absolute_difference_as_percent_of_the_mean_size": 13.7, "mean_absolute_difference_in_changes_between_members_as_percent_of_their_mean_size": null}}}]}